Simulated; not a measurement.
{"formula": "HfH2S", "space_group": "R3m", "property": "refractive index and optical absorption", "method": {"name": "r²SCAN by independent particles, moved to HSE06's gap, without excitons, local fields, phonons or spin–orbit coupling", "program": "dft", "known_error": "In our tests on 54 crystals with direct gaps over 1.2 eV, it missed the refractive index measured below the gap by 3% on average, while Abbe numbers were about a quarter too high, and absorption near the edge was often only half the measured."}, "notes": ["The onsets share the error of HSE06's gap. In our tests on 150 semiconductors to which it gave 1 to 4 eV, HSE06 missed the measured gap by 0.3 eV on average, and was up to about 1 eV too narrow in ionic ones."], "caution": "Some of these results are doubtful; see the notes after them.", "values": {"refractive_index_at_long_wavelengths": 3.55, "electronic_permittivity": 12.6, "refractive_index_at_589_nm": 3.06, "refractive_index_at_589_nm_by_polarisation": {"across c": 3.02, "along c": 3.37}, "birefringence_at_long_wavelengths": 0.787, "birefringence_at_589_nm": 0.357, "abbe_number": null, "onset_of_direct_absorption_at_1_per_μm_eV": 1.18, "onset_above_band_gap_eV": 0.13, "onset_of_direct_absorption_at_10_per_μm_eV": 1.25, "direct_absorption_at_589_nm_per_μm": 25, "efficiency_of_an_ideal_solar_cell_0.5_μm_thick_by_direct_absorption_percent": 28.6}, "structure": {"cell": {"a": 3.417, "c": 12.996}, "sites": [["Hf", "3a", 0, 0, 0], ["H", "3a", 0, 0, 0.3091], ["H", "3a", 0, 0, 0.6067], ["S", "3a", 0, 0, 0.7957]], "relaxed_in": "r²SCAN", "starting_structure": "a calculated one from the Open Quantum Materials Database"}, "ground_state": {"method": "r²SCAN", "program": "dft", "energy_above_hull_meV_per_atom": 0, "magnetic_order": "none"}, "notes_on_the_results": {"notes": ["Every transition is moved up by 0.35 eV, which makes the least direct gap 1.18 eV, as in HSE06. The band gap in HSE06 is 1.05 eV, and without phonons nothing is absorbed between the two.", "The transition across r²SCAN's least direct gap, at Γ, is allowed: its Kane energy 2|p|²/m is 12.39 eV, as a mean over polarisations (19 across c and 0.00 along c). That is summed over the 2 transitions within about 0.03 eV of the lowest.", "Some polarisation reaches 1 per μm at 1.18 eV, and at 1.76 eV all of them do, a spread of 0.58 eV. By axis, it is first reached at 1.18 eV across c and 1.76 eV along c.", "Up to 8 eV, the mean ε₂, smoothed by 0.1 eV, has peaks of 11 at 1.6 eV and 13 at 5.8 eV.", "Light of 589 nm lies above the direct gap, so the index there is the real part of a complex one, which we haven't tested and which can change fast with the wavelength. The mean index doesn't rise from 656 nm to 486, where it is 3.22 and 2.96, so it has no Abbe number.", "Sunlight (AM1.5G) offers 45.7 mA/cm² above the band gap of 1.05 eV, of which a film 500 nm thick on a mirror, with no reflection at its front, absorbs 41.2 by direct transitions. With only the radiative loss of a perfect absorber with that gap, a film's efficiency would be 28.6%.", "Spin–orbit coupling, which is left out, narrows the least direct gap by 0.13 eV, and may move the onsets by as much.", "The remaining notes are on the crystal's structure and ground state.", "At its size, the gap in r²SCAN is typically 20 to 40% too narrow, by our tests, and can be under half the real one."]}, "run_times": {"this_property": ["HSE06 single point with band energies (4 atoms, 320 k-points, bands at 3 k-points): 10 s on 16 vCPUs (AMD EPYC).", "r²SCAN single point with independent-particle optics (4 atoms, 700 k-points, 175-point k-mesh for the optics, 34 bands, k·p interpolation between the k-points): 13 s on 4 vCPUs (AMD EPYC).", "r²SCAN single point with independent-particle optics (4 atoms, 700 k-points, 1 k-point for the optics, 11 empty bands): 8 s on 4 vCPUs (Intel Xeon).", "Together these used 4.1 vCPU-minutes."]}}